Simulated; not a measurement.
{"formula": "Rb3Tl3SrBr8", "space_group": "R-3m", "property": "relaxed structure and formation energy", "method": {"name": "r²SCAN+rVV10", "program": "our DFT code"}, "notes": ["A learned potential took the relaxation's first steps, and DFT finished it. No distortion of lower symmetry was looked for, except any that an order of spins or orbitals brings, so the crystal may be unstable against one.", "The values with spin–orbit coupling rest on a further run, with no atom moved. All the others leave it out. In our tests on six compounds, our DFT code and VASP differed by 0.01 eV per atom on average in the coupling's effect on the formation energy.", "The hull is built from a list of measured and predicted phases of these elements, in the same method. Most of those were relaxed by a learned potential and then loosely by DFT, which in a few left the potential's cell as it was.", "Without spin–orbit coupling, which lowers free atoms of Tl, Pb, Bi and Po, the cohesive energy is too high.", "A label such as Br1 counts that element's sites, in the structure's order.", "The formation energy is relative to bcc Rb, hcp Tl, fcc Sr (ferromagnetic in r²SCAN+rVV10, unlike the real metal; the moments lower that metal by about 8 meV per Sr atom) and solid Br₂.", "Our list of phases has no other structure of this formula, so none was compared.", "Without spin–orbit coupling, the gap in r²SCAN+rVV10 of a halide of Tl or Pb is typically about 10% too narrow.", "With spin–orbit coupling a gap in r²SCAN+rVV10 is usually too narrow, so it needn't be nearer the real one than the gap without."], "values": {"formation_energy_eV_per_atom": -1.629, "energy_above_hull_meV_per_atom": 40, "cohesive_energy_eV_per_atom": 3.19, "band_gap_eV": 3.93, "gap_is_direct": false, "least_direct_gap_eV": 4.08, "density_g_per_cm3": 4.39, "volume_Å3_per_atom": 40.25, "magnetic_order": "none", "formation_energy_with_spin_orbit_eV_per_atom": -1.592, "band_gap_with_spin_orbit_eV": 3.69, "least_direct_gap_with_spin_orbit_eV": 3.83, "dimensions_of_bonding": 3, "is_polar": false, "nearest_neighbours_Å": {"Sr–Br": 3.05, "Tl–Br": 3.32, "Rb–Br": 3.39}, "neighbours": {"Rb": "6 Br (2 at 3.39 and 4 at 3.41 Å) [RbBr₆ octahedron, angles 78 to 102°]", "Tl": "6 Br (2 at 3.32 and 4 at 3.33 Å) [TlBr₆ octahedron, angles 81 to 99°]", "Sr": "6 Br at 3.05 Å [SrBr₆ octahedron]", "Br1": "3 Tl at 3.32 Å and 3 Rb at 3.39 Å", "Br2": "1 Sr at 3.05 Å, 2 Tl at 3.33 Å and 2 Rb at 3.41 Å"}, "lowest_mixture_of_other_formulas": [{"formula": "TlBr", "space_group": "Pm-3m", "share_of_atoms": 0.4, "formation_energy_eV_per_atom": -0.954, "structure_is_from": "the Materials Project"}, {"formula": "RbBr", "space_group": "Pm-3m", "share_of_atoms": 0.333, "formation_energy_eV_per_atom": -1.985, "structure_is_from": "the Materials Project"}, {"formula": "RbSr2Br5", "space_group": "P2_1/c", "share_of_atoms": 0.267, "formation_energy_eV_per_atom": -2.347, "structure_is_from": "the Materials Project"}], "energy_above_that_mixture_meV_per_atom": 40}, "structure": {"cell": {"a": 9.384, "c": 23.75}, "sites": [["Rb", "9d", 0.5, 0, 0.5], ["Tl", "9e", 0.5, 0, 0], ["Sr", "3a", 0, 0, 0], ["Br", "6c", 0, 0, 0.2522], ["Br", "18h", 0.1531, 0.8469, 0.0741]], "relaxed_in": "r²SCAN+rVV10", "before_relaxation": {"source": "a calculated one from the Alexandria database", "space_group": "R-3m", "cell": {"a": 9.623, "c": 24.172}, "sites": [["Rb", "9d", 0.5, 0, 0.5], ["Tl", "9e", 0.5, 0, 0], ["Sr", "3a", 0, 0, 0], ["Br", "6c", 0, 0, 0.2523], ["Br", "18h", 0.1512, 0.8488, 0.0732]]}}, "notes_on_the_results": {"notes": ["Through its 6 Br, Tl shares edges with 4 Tl and 2 Sr. Through its 6 Br, Sr shares edges with 6 Tl. That count leaves out Rb.", "The RbBr in the mixture lies 3 meV per atom below its usual form, which is in space group Fm-3m (COD 9009737).", "No moments survive from a start with parallel spins.", "The band gap is indirect, from the zone-boundary point k = (0.5, 0, 0.5) to the zone-boundary point k = (0, 0, 1.5). The least direct gap lies at the zone-boundary point k = (0, 0, 1.5). Here k is in the reciprocal axes of the conventional cell."], "on_the_method": {"known_error": "On compounds with a large volume per atom in our tests, it missed measured formation enthalpies by 0.06 eV per atom and volumes by 1.7% on average. Its competing phases and elements may have used any of our builds. Put on one zero, their energies agreed within 0.13 meV per atom in nine of ten, but about one magnetic run in fifty ended in another state."}}, "run_times": {"relaxation_and_ground_state": ["The learned potential PET-MAD, first guess at the structure, which DFT may not use (15 atoms): 9 s on 4 vCPUs (AMD EPYC).", "Our DFT code, r²SCAN+rVV10 single point, 2 runs (15 atoms, 16 k-points): 12 s and 15 s (spin-polarised) on 4 vCPUs (Intel Xeon).", "Our DFT code, r²SCAN+rVV10 relaxation, 2 runs (15 atoms): 8 s (4×4×4 k-mesh, 2 steps) and 11 s (16 k-points, 5 steps) on 16 vCPUs.", "Our DFT code, r²SCAN+rVV10 single point with band energies, 2 runs (15 atoms, 16 k-points, bands at 26 k-points): 9 to 17 s each on 16 vCPUs.", "Our DFT code, r²SCAN+rVV10+SOC single point with band energies, 2 runs (15 atoms, 16 k-points): 11 s (bands at 9 k-points) and 12 s (with a search for the band edges over many further k-points) on 16 vCPUs (AMD EPYC).", "Together these used 21 vCPU-minutes."]}}